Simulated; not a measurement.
{"formula": "FeBO3", "space_group": "R-3c", "property": "the optical frequencies, with the atoms that move in each", "method": {"name": "lattice dynamics at Γ, starting from the crystal as relaxed in r²SCANh", "program": "our DFT code", "run_in": "r²SCANh", "as_run": ["Our DFT code calculated the vibrations at Γ from displacements in r²SCANh, for the relaxed crystal, in its magnetic order. The force constants come from a coarser k-mesh than usual, on which soft polar vibrations come out too soft."], "in_general": "The harmonic frequencies at the zone centre of the primitive cell are calculated in the ground state's own method and magnetic order, for a metal or an insulator. They leave out the longitudinal shift, anharmonicity and the rest of the zone, so they can't show that a crystal is stable. Against 15 or more crystals' measurements, r²SCAN's and HSE06's highest frequency was typically 2 or 3% off, more if soft. Our DFT code gives the force constants, or VASP the forces on displaced atoms, from which our own scripts take them. The scripts impose the crystal's symmetry and the acoustic sum rule, and find the modes."}, "notes": ["Our DFT code calculated the vibrations at Γ from displacements in r²SCANh, for the relaxed crystal, in its magnetic order. The force constants come from a coarser k-mesh than usual, on which soft polar vibrations come out too soft."], "structure": {"cell": {"a": 4.614, "c": 14.466}, "sites": [["Fe", "6b", 0, 0, 0], ["B", "6a", 0, 0, 0.25], ["O", "18e", 0.2978, 0, 0.25]], "relaxed_in": "r²SCANh", "starting_structure": "a measured one from the Crystallography Open Database"}, "values": {"lowest_optical_vibration_at_Γ_in_cm⁻¹": 221, "highest_vibration_at_Γ_without_the_longitudinal_shift_in_cm⁻¹": 1240}, "notes_on_the_results": {"notes": ["Optical vibrations at Γ in cm⁻¹, each with the element that has the largest share of its kinetic energy: 221 (×2, 73% Fe), 230 (47% O), 271 (×2, 54% O), 274 (×2, 86% O), 330 (100% Fe), 340 (×2, 64% O), 369 (80% O), 392 (×2, 98% O), 400 (88% O), 506 (76% O), 642 (×2, 92% O), 658 (×2, 90% O), 698 (77% B), 745 (56% B), 940 (100% O), 945 (100% O), 1221 (×2, 75% B), 1240 (×2, 76% B). In a polar crystal these are the transverse frequencies.", "Each element's frequency in cm⁻¹, if one of its atoms moved in every primitive cell, all in step, with the other atoms held, as a root mean square over sites and directions: Fe 248, B 960 and O 592. The root mean square of all the frequencies at Γ, with the three acoustic ones as zero, is 638 cm⁻¹."]}, "run_times": {"this_calculation": ["Our DFT code, r²SCANh finite-difference Γ-point phonons with their ground state (10 atoms, 4×4×4 k-mesh, spin-polarised): 25 min on 16 vCPUs (Intel Xeon)."]}}